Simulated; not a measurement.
{"formula": "KGe3TaO9", "space_group": "P-6c2", "property": "band gap", "method": {"name": "HSE06, without phonons or spin–orbit coupling, but for the values that name the coupling", "program": "dft"}, "notes": ["The change that spin–orbit coupling makes to the gap is from HSE06 made self-consistent with it."], "structure": {"cell": {"a": 6.99, "c": 10.215}, "sites": [["K", "2a", 0, 0, 0], ["Ge", "6k", 0.4485, 0.0429, 0.25], ["Ta", "2c", "1/3", "2/3", 0], ["O", "6k", 0.4013, 0.2676, 0.25], ["O", "12l", 0.1066, 0.429, 0.1099]], "relaxed_in": "r²SCAN", "starting_structure": "a measured one from the Crystallography Open Database"}, "values": {"band_gap_eV": 5.56, "gap_type": "indirect", "valence_top_at": "M", "conduction_bottom_at": "Γ", "least_direct_gap_eV": 5.7, "least_direct_gap_at": "Γ", "band_gap_with_spin_orbit_eV": 5.56, "least_direct_gap_with_spin_orbit_eV": 5.69}, "ground_state": {"method": "r²SCAN", "program": "dft", "energy_above_hull_meV_per_atom": 12, "band_gap_eV": 4.39, "band_gap_with_spin_orbit_eV": 4.38, "magnetic_order": "none"}, "notes_on_the_results": {"on_the_method": {"known_error": "In our tests on 35 oxides of early transition metals to which it gave over 4 eV, HSE06's gap was always wider than the measured one, mostly an edge of absorption, by 1.0 eV on average."}}, "run_times": {"this_property": ["HSE06 single point with band energies, 2 runs (28 atoms, 18 k-points): 38 s (bands at 1 k-point) and 39 s (bands at 2 k-points) on 16 vCPUs (AMD EPYC).", "HSE06+SOC single point with band energies (28 atoms, 18 k-points, bands at 1 k-point): 4.8 min on 16 vCPUs (AMD EPYC).", "Together these used 98 vCPU-minutes."]}}